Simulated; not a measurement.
{"formula": "ErCoGa", "space_group": "Pnma", "property": "magnetic ground state among collinear orders", "method": {"name": "r²SCAN", "program": "our DFT code", "known_error": "On metals of V to Ni other than oxides and halides in our tests, it told rightly whether a magnet has a net moment or is an antiferromagnet in 82 of 96, made strong magnets' net moments 14% too large on average, and gave moments to 13 of 22 that have no magnetic order. Its competing phases and elements may have used one too. Put on one zero, their energies agreed within 0.13 meV per atom in nine of ten, but about one magnetic run in fifty ended in another state."}, "notes": ["The moments are spins alone, and a site's is that within a sphere whose radius is about 0.4 of its atom's shortest bond.", "Er is calculated as trivalent, with its 4f electrons held in the core, so their moment and levels are left out. Its PAW file is pslibrary's, regenerated with an added f projector that was set by agreement with VASP.", "r²SCAN puts the magnetic metals Cr, Fe and Co too low in energy beside many of their compounds, so one that has been made can seem unstable, most of all where that element is among its competing phases.", "r²SCAN can give a metal moments that are too large, or that the real one lacks, and can choose the wrong order."], "caution": "Some of these results are doubtful; see the notes after them.", "structure": {"cell": {"a": 7.095, "b": 4.377, "c": 6.77}, "sites": [["Er", "4c", 0.0209, 0.25, 0.1958], ["Co", "4c", 0.3451, 0.25, 0.9303], ["Ga", "4c", 0.1954, 0.25, 0.6047]], "relaxed_in": "r²SCAN", "starting_structure": "a measured one from the Crystallography Open Database"}, "values": {"magnetic_order_without_4f_moments": "antiferromagnetic", "kind_of_order_is_decided_in_this_method": true, "net_moment_without_4f_moments_μB_per_formula_unit": 0.0, "site_moments_without_4f_moments_μB": {"Co": [1.38, -1.38]}, "list_of_orders": [{"order": "the ground state's order (spins opposed in none of the Co–Co pairs at 3.24 Å, all at 4.25 Å and all at 4.31 Å)", "energy_meV_per_magnetic_atom": -104}, {"order": "spins opposed in half of the Co–Co pairs at 3.24 Å, half at 4.25 Å and all at 4.31 Å", "energy_meV_per_magnetic_atom": -80}, {"order": "spins opposed in half of the Co–Co pairs at 3.24 Å, half at 4.25 Å and none at 4.31 Å", "energy_meV_per_magnetic_atom": -68}, {"order": "spins opposed in all of the Co–Co pairs at 3.24 Å, all at 4.25 Å and none at 4.31 Å", "energy_meV_per_magnetic_atom": -29}, {"order": "parallel spins", "energy_meV_per_magnetic_atom": 0}]}, "ground_state": {"method": "r²SCAN", "program": "our DFT code", "energy_above_hull_meV_per_atom": 14}, "notes_on_the_results": {"notes": ["By their coarse meshes of k-points, the list's energies can be several meV off.", "Spins are parallel out to 3.24 Å, and opposed in all of the Co–Co pairs at 4.25 Å and in all at 4.31 Å. The spins form (100) layers 1.4 to 2.2 Å apart, two up and two down.", "This is the lowest state found from 21 collinear starts. The list's distances and energies, per Co, are from rougher runs with fewer k-points, on one structure close to the final one. With the two compared states relaxed and with the full k-points, this state lies 88 meV per Co below the state without moments. The list leaves out further states, from −15.9 up."]}}